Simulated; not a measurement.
{"formula": "Bi3ScO6", "space_group": "R-3", "property": "point defect", "of": {"defect": "Sc vacancy", "site": ["Sc", "3a", 0, 0, 0]}, "method": {"name": "r²SCAN supercell at one k-point, searched from several starting structures in PBEsol, corrected for its size, and set against HSE06's band edges", "program": "VASP 6.6.1, with our DFT code for the band edges and the permittivity, and pydefect 0.10.1 for the correction"}, "notes": ["Only the nearest neighbours are listed, so longer bonds may be left out. In such a compound of Bi, HSE06's gap may be too wide as well as too narrow, and the levels' depths err with it. The edges' error also passes into the formation energies of charged states, and of those with a shallow or localised carrier.", "The remaining notes are on the crystal's structure and ground state.", "With spin–orbit coupling a gap in r²SCAN is usually too narrow, so it needn't be nearer the real one than the gap without."], "caution": "Some of these results are doubtful; see the notes after them.", "structure": {"cell": {"a": 10.219, "c": 10.647}, "sites": [["Bi", "18f", 0.0488, 0.2577, 0.2023], ["Sc", "3a", 0, 0, 0], ["Sc", "3b", 0, 0, 0.5], ["O", "18f", 0.0213, 0.1723, 0.8767], ["O", "18f", 0.0533, 0.1965, 0.3928]], "relaxed_in": "r²SCAN", "starting_structure": "a calculated one from the Alexandria database"}, "values": {"host_band_gap_eV": 3.46, "stable_charges": null, "transition_levels": [{"charges": "-2/-3", "above_valence_band_eV": null, "below_conduction_band_eV": null}], "formation_energy_with_fermi_level_at_valence_band_top_eV": {"-2": null, "-3": 4.73}, "formation_energy_with_fermi_level_in_mid_gap_eV": -0.47, "growth_for_these_energies": {"favours_the_defect": "most", "chemical_potentials_from_elements_at_0_K_eV": {"Sc": -7.99}, "in_equilibrium_with": ["the phases into which the crystal would decompose, in its place", "O₂ gas at 1000 K and 1 bar", "solid Sc₂O₃ from the Materials Project"]}, "opposite_growth": {"chemical_potentials_from_elements_at_0_K_eV": {"Sc": -6.43}, "in_equilibrium_with": ["the phases into which the crystal would decompose, in its place", "elemental Bi", "solid Bi₂O₃ from the Materials Project", "solid Sc₂O₃ from the Materials Project"], "adds_to_formation_energy_eV": 1.56}}, "ground_state": {"method": "r²SCAN", "program": "our DFT code", "energy_above_hull_meV_per_atom": 59, "magnetic_order": "none"}, "notes_on_the_results": {"notes": ["Charges from +3 to −3 were calculated, in a supercell of 60 atoms whose images lie 10.2 Å apart. There, at one mean-value k-point, away from Γ, VASP relaxed 32 defect structures with PBEsol, and then, with r²SCAN, the best at each charge that the defect held. A relaxation stops, often at its first step in the second functional, once it is predicted to gain under 4 meV more in the first or 8 meV in the second, and that gain is counted. One that runs out of steps may have up to 50 meV left. The size correction (after Kumagai and Oba) uses a static permittivity of 19 to 36 by axis. Of two sites it is on the one that is lowest at a charge of −3, by 1.61 eV in PBEsol. Its other charges were started only there, and on another site its levels may differ.", "Aligned by the mean electrostatic potential, HSE06's valence-band top lies 0.45 eV below r²SCAN's, and its conduction-band bottom 0.22 eV above r²SCAN's, whose gap is 2.79 eV with the supercell's settings. These values leave out spin–orbit coupling, which narrows the ground state's gap by 0.24 eV. Unless it is said below, a deep level stays put while those edges move, so its depth changes by that edge's shift.", "The level (−2/−3) isn't settled: at a charge of −2, the search for a trapped hole found only one that has at most a quarter of its orbital on any one atom, and whose depth this method can't give. Such a carrier can still be a small polaron that one atom shares with its neighbours. By r²SCAN or r²SCAN+rVV10, with the self-interaction taken out, most that we examined had over two thirds of their orbital on seven atoms. Whatever that state's energy, the charges −1 and −3 cross 0.91 eV above the valence-band top and 2.55 eV below the conduction-band bottom.", "At a charge of −3, its 6 nearest O (at first 2.12 Å away) move about 0.25 Å outwards. At a charge of −1, its 6 nearest O (at first 2.12 Å away) move by 0.1 to 0.4 Å outwards. At a charge of +1, its 6 nearest O (at first 2.12 Å away) move by 0.2 to 0.4 Å outwards.", "At a charge of +3 it or the atoms near it can rearrange, but the best such structure that was found misses being stable by 0.14 eV where it comes nearest: one O atom nearby moves 1.9 Å, into the empty site, and then has 2 O at 1.47 Å.", "These energies put the crystal 59 meV per atom above its competing phases of other formulas, so it is taken as level with them, which narrows the chemical potentials' range or fixes them.", "At a charge of +3 at least one starting structure didn't settle, or rearranged the whole cell, and is left out. At a charge of −1 or above, the vacancy's holes can bond the anions around it in many ways. So further starting structures brought those anions together, or moved one towards the empty site. The most promising new structures, if any, were also relaxed in r²SCAN, and count where it finds them clearly lower. A still lower one isn't ruled out.", "These further numbers aren't settled. A state at a charge of −2 isn't counted, since a carrier might trap itself more deeply. If it is counted, then by r²SCAN's own states, at +3, +2, +1, 0, −1, −2 and −3, the metastable (−2/−3) lies 0.35 eV above the valence-band top. A carrier in a wide orbital is counted from its band edge there, and moves with it from r²SCAN to HSE06. The energy of a hole in a wide orbital depends on the cell. At its one k-point, the perfect crystal's highest filled level lies 0.12 eV below the valence-band top. At a charge of −2 the search for a trapped hole found one that is bound by 0.84 eV, but only 22% of it lies on its leading atom. The distortion that traps the hole costs 0.79 eV, so that its light would peak at 1.83 eV.", "At a charge of +1, but for the move of the valence-band top to HSE06's, holes are bound hardly more deeply than in the perfect crystal, if at all, and may lie on the host. So that charge isn't counted. With the Fermi level at the valence-band top, Bi on Sc's site and a distant vacancy of Bi together cost 1.6 eV less, so there this vacancy may turn into such a pair. Whether a charge more positive than −2 is stable isn't known, since that turns on an energy that this method can't give.", "These numbers aren't settled, and are only for information. The charges that came out stable are +1, −1 and −3. With the Fermi level at the valence-band top, the formation energy came out at 1.45 eV at a charge of +3, 1.46 eV at +2, 1.31 eV at +1, 2.69 eV at 0, 2.90 eV at −1 and 4.55 eV or less at −2. A bound isn't a run's energy, but that of the next charge with a weakly bound carrier added. Counted from the valence-band top, the runs put the level (+1/−1) at 0.80 eV and the level (−1/−3) at 0.91 eV.", "O₂ is taken as no richer than at 1000 K and 1 bar, and all else is at 0 K. With the Fermi level less than 1.89 eV below the conduction-band bottom its energy is below zero, so it would form until it had pushed the Fermi level back. No growth is in equilibrium with so unstable a crystal. Its own atoms' chemical potentials are on average 0.06 eV higher than those that are used, and one element's may be many times that, which would shift the formation energies, but not the levels.", "The remaining notes are on the crystal's structure and ground state.", "Without spin–orbit coupling, a wide gap in r²SCAN of an oxide of Bi is typically within about 10% of the measured edge of absorption."], "on_the_method": {"known_error": "This sort of defect wasn't checked systematically, but donors' levels deeper than 0.1 eV were 0.4 eV from measured ones on average, and anion vacancies' 0.6 eV; formation energies were 0.5 eV off for Schottky and Frenkel pairs, nearly all in halides, and a like calculation of neutral oxygen vacancies was 0.8 eV off."}}, "run_times": {"this_property": ["Our DFT code, r²SCAN single point (20 atoms, 54 k-points): 15 s on 4 vCPUs (Intel Xeon 6975P-C).", "Our DFT code, HSE06 single point with band energies (20 atoms, 54 k-points, bands at 1 k-point): 1.8 min on 16 vCPUs (AMD EPYC).", "Our DFT code, r²SCAN single point with band energies (20 atoms, 81 k-points, bands at 4 k-points): 17 s on 4 vCPUs (AMD EPYC).", "Our DFT code, r²SCAN DFPT Γ-point phonons, permittivity and Born charges with their ground state (20 atoms, 54 k-points, further k-points of its own for the field's response): 67 s on 16 vCPUs (AMD EPYC).", "pydefect, finite-size charge corrections, 44 runs: 2 to 4 s each on 4 vCPUs, summing to 2.0 min.", "Its runs, timed or not, include those on the perfect crystal, and any on an element, but not those behind its hull of competing phases."]}}